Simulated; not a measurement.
{"formula": "V2O5", "space_group": "P2_1/m", "property": "pair of antisites", "of": {"defect": "O and V on each other's sites", "ends_as": "another defect, in which an exchanged atom lies far from the site that it was given", "charge": 0}, "method": {"name": "r²SCAN+rVV10 supercell, relaxed in a fixed cell", "program": "dft", "known_error": "It wasn't checked against measurement; in seven tests a larger cell changed it by up to 0.34 eV, and may change it by more where the two atoms aren't neighbours or leave their sites."}, "notes": ["Those differ slightly, which adds to the error of any difference between the runs, and can by itself fail a check.", "Two nearby atoms of unlike elements, from among O and V, were exchanged in a supercell of 84 atoms that repeats every 10.0 Å, and all atoms were relaxed in the fixed cell.", "Only the neutral defect was calculated, though in a crystal with a gap a charged one may cost less.", "An element's sites are numbered in the order in which the structure lists them.", "The remaining notes are on the crystal's structure and ground state.", "The measured crystal that matches it was made under high pressure, and may be only metastable at normal pressure.", "A real form can lie above another if it is made at high pressure or temperature. DFT can also misrank two forms, as r²SCAN puts rutile above anatase, and hcp Co above bcc.", "The gap in r²SCAN+rVV10 is typically 20 to 30% too narrow, by our tests."], "caution": "Some of these results are doubtful; see the notes after them.", "values": {"energy_to_exchange_two_nearby_atoms_eV": 5.25}, "structure": {"cell": {"a": 6.261, "b": 3.537, "c": 7.043, "beta": 90.46}, "sites": [["V", "2e", 0.1953, 0.25, 0.4002], ["V", "2e", 0.742, 0.25, 0.2181], ["O", "2e", 0.0369, 0.25, 0.1983], ["O", "2e", 0.261, 0.25, 0.6958], ["O", "2e", 0.4397, 0.25, 0.3242], ["O", "2e", 0.6765, 0.25, 0.0038], ["O", "2e", 0.8542, 0.25, 0.5325]], "relaxed_in": "r²SCAN+rVV10", "starting_structure": "a measured one from the Crystallography Open Database"}, "ground_state": {"method": "r²SCAN+rVV10", "program": "dft", "energy_above_hull_meV_per_atom": 16, "magnetic_order": "none"}, "notes_on_the_results": {"notes": ["The cheapest pair that stays exchanged is O3–V1 (1.62 Å), whose exchange takes 5.25 eV.", "The exchanged V ends 2.1 Å and the exchanged O ends 0.9 Å from the site that it was given, so the energy is that of what the swap turns into, and not of a plain pair of antisites. The distances that shorten by 0.4 Å or more, to under 3.6 Å, are 1 O–V from 2.71 to 1.79 Å, 2 O–V from 2.99 to 1.92 Å, 1 O–V from 4.56 to 1.93 Å, 2 V–V from 4.35 to 2.74 Å, 1 O–V from 2.67 to 1.97 Å, 4 O–V from 5.00 to 3.42 Å and 6 more, which may include new bonds. Besides, 1 O and 1 V move by 0.9 to 2.1 Å.", "The exchanged atoms' moments: V +0.5 μB, against +0.0 on its own site. Each is counted in a sphere whose size follows the atom's shortest bond, so part of a change can come from that. It has a moment of 2.00 μB. The crystal's gap in r²SCAN+rVV10 is 1.80 eV, and the swap leaves 2.0 electrons in it, about 0.4 eV above the valence band, and 2.0 electrons in it, about 1.4 eV above the valence band (from 1.2 to 1.9 eV in this cell). Further filled levels lie up to about 0.1 eV above the valence band. In so small a cell, the swap's energy can lie 0.5 eV from a lone one's.", "A learned potential (PET-OMat) finds that O3–V1 (1.62 Å) goes back, so DFT started that pair from the undistorted crystal. Also relaxed: O4–V1 (4.27 Å), 0.03 eV higher; O2–V2 (4.66 Å), 0.04 eV higher; O2–V1 (3.42 Å) from a pushed guess, 1.15 eV higher; O2–V2 (1.87 Å), 1.40 eV higher; O4–V2 (3.52 Å) from a pushed guess, 1.75 eV higher; O3–V2 (4.35 Å), 3.09 eV higher; O1–V2 (3.70 Å), 3.36 eV higher. O4–V2 (1.56 Å), O2–V1 (2.12 Å), O1–V2 (1.85 Å), O5–V1 (1.86 Å), O1–V1 (1.73 Å), O5–V2 (2.32 Å), O3–V2 (2.04 Å), O4–V1 (3.45 Å), O5–V1 (2.34 Å), O3–V2 (4.43 Å), O1–V1 (3.65 Å), O3–V2 (4.08 Å) and O5–V2 (3.54 Å) don't count, since on relaxing one of the two atoms goes back to its own site, or to another site of its element, or a like atom takes the site that it left. Further pairs were relaxed only with that potential, which puts O1–V2 (3.99 Å), O2–V2 (4.74 Å), O2–V2 (4.93 Å) and 8 more higher, though it can misrank them, but can't rule out O1–V1 (3.94 Å). The relaxation kept any symmetry that the pair has, which may be all that stops its atoms from going back.", "The remaining notes are on the crystal's structure and ground state.", "The crystal lies 16 meV per atom above another structure of this formula, one from our own calculations in space group P4/n."]}, "run_times": {"this_property": ["The learned potential PET-OMat, relaxations of a supercell with an antisite pair, 2 runs (84 atoms): 3.5 min (10 defect positions) and 5.6 min (23 defect positions) on 16 vCPUs (AMD EPYC).", "r²SCAN+rVV10 relaxation in a fixed cell, 49 runs (84 atoms, 8 k-points): from 42 s (7 steps) to 6.6 min (32 steps) on 16 vCPUs (AMD EPYC), summing to 2.1 h.", "r²SCAN+rVV10 single point, 32 runs: from 8 s (14 atoms, 108 k-points) to 2.5 min (84 atoms, 8 k-points, spin-polarised) on 16 vCPUs (AMD EPYC), summing to 36 min.", "r²SCAN+rVV10 single point (14 atoms, 48 k-points): 9 s on 4 vCPUs (AMD EPYC).", "r²SCAN+rVV10 single point, 7 runs (84 atoms, 8 k-points, spin-polarised): 3.5 to 30 min each on 16 vCPUs (AMD EPYC), summing to 65 min.", "r²SCAN+rVV10 relaxation in a fixed cell, 2 runs (84 atoms, 8 k-points, spin-polarised): 6.3 min (4 steps) and 20 min (11 steps) on 16 vCPUs (AMD EPYC).", "Together these used 70 vCPU-hours.", "Its runs, timed or not, include those on the perfect crystal."]}}